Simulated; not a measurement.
{"formula": "LaOF", "space_group": "P4/nmm", "property": "orbital make-up of the electronic states", "method": {"name": "r²SCAN, with Löwdin's projections of the states", "program": "our DFT code", "known_error": "In our tests on 61 crystals, our DFT code and VASP agreed within 0.05 eV on a centre and 1 point on a share nine times in ten, but another choice of orbitals often changes a share by 10 to 60% of itself, and typically moves a centre by 0.1 eV, or by 0.3 for an early metal's d and 0.7 for a metal's p."}, "notes": ["Our DFT code projects the states on free atoms' orbitals, made orthogonal by Löwdin's method, and our own script averages over energy, so counts and shares are approximate.", "A shell's centre is the mean energy of the middle 80% of its filled states, over all its element's atoms, and its marks are the means around their 10% and 90% points. Its count includes its share of the bonds, so a formally empty shell has one too.", "What a shell has below the lowest energy that is counted, as in the 2s bands of N, O and F, is left out, so its count can be short.", "Energies are from the valence-band top, and states are counted down to −12 eV. A shell may have gaps between its marks, so its centre is a mean and needn't be a level. Weight in a distant band can pull a mark far out, and the centre too.", "The shares of the highest filled and the lowest empty state are means over any states that are degenerate with them. Those within 0.3 eV can differ, since a flatter band nearby can outweigh that state.", "The rest of the states lies in shells that aren't named, such as most elements' outer s, or in no orbital, as between the atoms. Most metals' empty p shells aren't projected on, so their neighbours' counts and shares take in part of that weight.", "The d shell of La is wide enough to take in part of the neighbours' states, so its weight in the filled states can be too high.", "The f shell of La is empty in the free atom, so its count is mixed in from other states, and its weight in the filled states depends much on the projection.", "r²SCAN puts the empty f levels of La too low, so their share of the lowest empty states can be too high.", "The remaining notes are on the crystal's structure and ground state.", "The gap in r²SCAN is typically 20 to 30% too narrow, by our tests."], "structure": {"origin_choice": 2, "cell": {"a": 4.077, "c": 5.826}, "sites": [["La", "2c", 0.25, 0.25, 0.2156], ["O", "2a", 0.75, 0.25, 0], ["F", "2b", 0.75, 0.25, 0.5]], "relaxed_in": "r²SCAN", "starting_structure": "a calculated one from the Open Quantum Materials Database"}, "values": {"filled_shells": {"La 5d": {"electrons_per_atom": 1.1, "centre_eV": -2.16, "lower_mark_eV": -4.1, "upper_mark_eV": -0.8}, "La 4f": {"electrons_per_atom": 0.2, "centre_eV": -1.17, "lower_mark_eV": -3.5, "upper_mark_eV": -0.2}, "O 2p": {"electrons_per_atom": 4.7, "centre_eV": -1.02, "lower_mark_eV": -1.7, "upper_mark_eV": -0.2}, "F 2p": {"electrons_per_atom": 5.5, "centre_eV": -3.67, "lower_mark_eV": -4.2, "upper_mark_eV": -2.8}}, "shares_within_0.3_eV_of_the_valence_band_top_percent": {"O 2p": 86, "La 4f": 4, "La 5d": 4, "F 2p": 2, "the rest": 4}, "shares_within_0.3_eV_of_the_conduction_band_bottom_percent": {"La 4f": 46, "La 5d": 43, "O 2p": 5, "F 2p": 3, "the rest": 3}, "shares_of_the_highest_filled_state_percent": {"O 2p": 87, "La 5d": 4, "La 4f": 4, "F 2p": 3, "the rest": 3}, "shares_of_the_lowest_empty_state_percent": {"La 5d": 47, "La 4f": 44, "O 2p": 5, "F 2p": 3, "the rest": 2}}, "ground_state": {"method": "r²SCAN", "program": "our DFT code", "energy_above_hull_meV_per_atom": 0, "magnetic_order": "none"}, "notes_on_the_results": {"notes": ["The remaining notes are on the crystal's structure and ground state.", "The crystal's relaxation began in space group P2_1/m with 6 atoms in the primitive cell, and ended within 0.03 Å of the higher symmetry of space group P4/nmm."]}, "run_times": {"this_property": ["Our DFT code, r²SCAN single point with density of states (6 atoms, 180 k-points, 1,960-point k-mesh for the density of states): 15 s on 16 vCPUs (Intel Xeon)."]}}